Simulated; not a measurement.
{"formula": "Ca2Cu7Al3", "space_group": "P2/m", "property": "optical response and colour of a metal", "method": {"name": "r²SCAN", "program": "dft", "known_error": "In our tests on 21 metals, its reflectance near 633 nm missed the measured one by 4 percentage points in the median, but by 19 to 28 in copper, TiN and AuAl₂, and in an earlier test by 38 in VN."}, "notes": ["The spectrum is that of independent particles, without local fields or spin–orbit coupling. The free electrons' damping isn't calculated, but taken as 0.1 eV. The transitions between bands are smeared by 0.1 eV, and their lifetimes, which would smooth peaks and dips, are left out.", "A reflectance is a flat surface's at normal incidence, and the colour is that of its mirror reflection in daylight. They and ε are means over polarisations. The film is free-standing and has that mean ε, and the sunlight is AM1.5G. The sphere is far smaller than the wavelength, and a value for a range is a mean over photon energy.", "r²SCAN puts the filled d bands of Cu too high, so any transitions from them begin too low, in a true metal by some tenths of an eV.", "The lowest plasmon is taken as the first energy at which ε₁ rises through zero with an ε₂ under 2, or under 5 if that zero is sharp. The strongest peak of energy loss can lie far higher. Over 8 eV ε₁ often grazes zero, so the plasmon can be many eV wide, and another zero could have counted. Its energy hasn't been tested against measurement."], "structure": {"cell": {"a": 5.184, "b": 4.083, "c": 8.908, "beta": 90.77}, "sites": [["Ca", "2m", 0.2506, 0, 0.2458], ["Cu", "1b", 0, 0.5, 0], ["Cu", "1e", 0.5, 0.5, 0], ["Cu", "1f", 0, 0.5, 0.5], ["Cu", "2m", 0.2487, 0, 0.5846], ["Cu", "2m", 0.2495, 0, 0.917], ["Al", "1h", 0.5, 0.5, 0.5], ["Al", "2n", 0.2395, 0.5, 0.7554]], "relaxed_in": "r²SCAN", "starting_structure": "a calculated one from the Open Quantum Materials Database"}, "values": {"unscreened_plasma_energy_of_free_electrons_eV": 5.82, "least_unscreened_plasma_energy_over_polarisations_eV": 4.91, "polarisation_of_plasmon_and_onset": "in the direction in which the crystal conducts best", "lowest_plasmon_eV": 12.89, "interband_onset_eV": null, "reflectance_percent": {"450 nm": 43, "550 nm": 65, "633 nm": 75, "650 nm": 77}, "permittivity_at_633_nm": {"ε1": -11, "ε2": 7.2}, "interband_ε2": {"0.5 eV": 95, "0.75 eV": 51, "1 eV": 29, "1.25 eV": 17, "1.5 eV": 11, "2 eV": 6.7, "3 eV": 8.4, "5 eV": 5.4}, "plasmonic_quality_−ε1/ε2_at_633_nm": 1.6, "colour_CIELAB": {"L*": 84, "a*": 2, "b*": 20, "C*": 20}, "sunlight_absorbed_by_an_opaque_piece_percent": 26, "daylight_through_a_10_nm_film_percent": 47, "width_of_hyperbolic_range_eV": 0.0, "absorption_of_a_small_sphere_in_water_um2_per_um3": {"400 to 700 nm": 30, "700 to 1350 nm": 2.7}, "mean_interband_ε2_from_800_to_2500_nm": 36}, "ground_state": {"method": "r²SCAN", "program": "dft", "energy_above_hull_meV_per_atom": 5, "magnetic_order": "none"}, "notes_on_the_results": {"notes": ["The free electrons' plasma energy is 5.82 eV (6.8 along b, 5.6 nearly perpendicular to the ab plane and 4.9 at 8° from a). The plasmon is given for light polarised in the direction in which the crystal conducts best. With the transitions between bands, the lowest plasmon lies at 12.89 eV, where that polarisation's ε₁ rises through zero and ε₂, with the free electrons' part, is 0.88.", "Up to 8 eV, the mean ε₂ of the transitions between bands has a local peak of 8.8 at 3.2 eV. For light polarised in the direction in which the crystal conducts best, the ε₂ of the transitions between bands is already over 1 at 0.3 eV, the lowest energy that is looked at, so no onset is given. A clear window, in which it stays under 1 just above the plasmon, is looked for only where the plasmon lies under 5 eV.", "At 633 nm, depending on the polarisation, the reflectance runs from 73 to 79%, a contrast of 6 points.", "The absorption of a small sphere of it in water has no strong, clear peak between 0.5 and 5 eV, but rises to 92 μm² per μm³ by 5 eV. The sphere's plasmon needs ε₁ near −3.5 and a small ε₂.", "From 2.70 eV to 3.04 eV, ε₁ is negative for one polarisation and positive for another. But to count as hyperbolic it has to be larger in size than ε₂ in both, and no such range is 0.05 eV wide. Within that stretch it comes nearest at 2.84 eV, where ε is −2.6 + 7.5i along b and 1.1 + 8.5i at 29° from c."]}, "run_times": {"this_property": ["r²SCAN single point with independent-particle optics (12 atoms, 336 k-points, 168-point k-mesh for the optics, 150 bands, k·p interpolation between the k-points): 51 s on 16 vCPUs (AMD EPYC)."]}}